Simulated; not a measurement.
{"material": "amorphous Ti₅₂Ga₄₈ oxide", "nominal_atomic_percent": {"Ga": 17.39, "O": 63.77, "Ti": 18.84}, "how_its_cells_were_made": "The learned potential PET-MAD-S 1.6 cooled 6 melts of about 101 atoms (starting temperature 3000 to 3500 K) at 65 to 76 K/ps, with its pressure corrected to DFT's, to 45% of their starting temperature, and then to 300 K in a few ps. VASP, in r²SCAN+rVV10 without spin, then relaxed each glass's atoms and volume at 0 K. Springs kept the hot anions from pairing. So fast a quench leaves more disorder than a real glass has, and the composition may really crystallise or unmix.", "cells": 6, "density": {"method": "The volume that VASP's r²SCAN+rVV10 gave after the learned potential's quench.", "known_error": "It was 4% from the measured density (root mean square) in 45 oxide glasses and dense films.", "g_per_cm3": 4.46}, "thermal_conductivity": {"method": "Calculated by the harmonic theory of Allen and Feldman, in r²SCAN+rVV10 without spin, by our plane-wave PAW DFT code. That relaxed each cell's atoms again at its volume, to 0.003 eV/Å, and found its force constants by perturbation theory, at 500 eV and Γ. They were interpolated to 4×4×4 wavevectors, with the long-ranged forces of the Born charges. A mode's diffusivity sums its couplings to the others by the heat flux, and we gave that sum's delta function a Gaussian's standard deviation of 1.1 to 1.2 meV, which is four spacings of the lower half of the modes. The modes have Bose–Einstein statistics, and the structure is frozen at every temperature. Anharmonicity, the long free paths of sound waves, any electrons' heat and a film's interfaces are left out.", "known_error": "It usually reads low, and it failed its check on films. For about 55 bulk oxide glasses at room temperature, it gave a median 0.8 of the measured value, and 0.65 to 1.1 for eight in ten. About a quarter of those were measured as diffusivities, which we multiplied by our own heat capacities. For 19 oxide and nitride films the median was 0.8 too, but that range was 0.5 to 1.6, and it predicted the changes between one laboratory's films no better than assuming none. In–Zn and In–Ga–Zn oxides read 0.45 to 0.75, and no oxide of Hf or Zr could be checked. Other temperatures are nearly unchecked, and the cold values can be much lower still, as Si₃N₄'s was at 100 K.", "numerical_tests": "In tests on three to fourteen oxide cells each, other k-points, a higher cutoff or HSE06 moved the value at 300 K by under 2%. Twice the atoms moved Al₂O₃'s by 2%, and SiO₂'s by −1 ± 8%. VASP's force constants, with our own sum, agreed within 3% in two cells.", "cautions": ["Some of these results are doubtful; see the notes after them."], "at_300_k_w_per_m_k": 1.03, "its_standard_error_over_the_cells": 0.02, "by_cell_at_300_k_w_per_m_k": {"1": 1.05, "2": 0.981, "3": 1.03, "4": 1.08, "5": 0.961, "6": 1.05}, "thermal_diffusivity_at_300_k_mm2_per_s": 0.396, "by_temperature_w_per_m_k": {"100 K": 0.492, "150 K": 0.698, "200 K": 0.845, "250 K": 0.95, "300 K": 1.03, "400 K": 1.12, "500 K": 1.18, "600 K": 1.21}, "notes_on_the_results": {"cautions": ["In cell 1, some interpolated modes away from Γ are imaginary, and are left out."]}}, "minimum_thermal_conductivity": {"method": "Cahill and Pohl's formula, for comparison, with the speeds of sound from Voigt's averages of VASP's r²SCAN+rVV10 elastic constants. For those a learned potential proposed how the ions follow a strain.", "known_error": "For about 75 oxides and nitrides, the value at 300 K was a median 1.0 times the measured one, and 0.7 to 1.6 for eight in ten. Such cells' Young's moduli average about a fifth under the measured ones, so the speeds are probably a tenth low.", "longitudinal_and_transverse_speeds_km_per_s": [6.02, 3.13], "at_300_k_w_per_m_k": 1.1, "at_high_temperature_w_per_m_k": 1.3}, "thermodynamics": {"method": "Our harmonic sums over the same r²SCAN+rVV10 modes of our DFT code, at constant volume.", "known_error": "They weren't checked against measurements. They leave out anharmonicity, expansion, the glass transition and the configurational entropy.", "heat_capacity_j_per_g_k": {"100 K": 0.219, "150 K": 0.346, "200 K": 0.446, "250 K": 0.523, "300 K": 0.58, "400 K": 0.655, "500 K": 0.698, "600 K": 0.725}, "vibrational_entropy_at_300_k_j_per_k_and_mole_of_atoms": 17.8, "zero_point_energy_mev_per_atom": 73.7}, "vibrations": {"method": "Our sums over the same harmonic r²SCAN+rVV10 modes and Allen–Feldman diffusivities of our DFT code, with the cells pooled. A participation ratio is 1 where all atoms share a mode's energy equally.", "known_error": "They weren't checked against measurements. In four cells of various glasses, VASP's wavenumbers agreed within about 5 cm⁻¹ (root mean square). So small a cell describes the lowest band poorly, and overstates a localised mode's participation ratio.", "columns": ["per cent of the modes", "their mean diffusivity in mm²/s", "per cent of the conductivity at 300 K", "their mean participation ratio at Γ", "per cent of the infrared intensity at Γ, by the Born charges of every cell"], "by_wavenumber_per_cm": {"0 to 100": [5.7, 0.774, 15.2, 0.32, 0.7], "100 to 200": [17.5, 0.489, 28.2, 0.39, 4.3], "200 to 300": [17.5, 0.406, 21.9, 0.45, 12.9], "300 to 400": [14.7, 0.329, 13.4, 0.44, 16.0], "400 to 500": [12.5, 0.266, 7.9, 0.35, 20.8], "500 to 600": [11.3, 0.257, 5.8, 0.31, 20.0], "600 to 700": [8.6, 0.28, 3.9, 0.26, 13.7], "700 to 800": [6.9, 0.281, 2.5, 0.23, 6.3], "800 to 900": [4.2, 0.205, 0.9, 0.13, 3.7], "900 to 1000": [0.9, 0.173, 0.1, 0.05, 1.4], "1000 to 1100": [0.1, 0.027, 0.0, 0.02, 0.1]}}, "dielectric_response": {"method": "Perturbation theory in r²SCAN+rVV10 by our DFT code, on a shifted 2×2×2 mesh, with the ions' part from the harmonic modes at Γ. One soft mode can dominate that part in a cell, so these are medians over every cell.", "known_error": "These weren't themselves checked against measurements. In 356 oxide cells both constants were a median 2% above those of a method in VASP, whose static constant erred by about 25% against measured oxides. That one was 1.6 to 1.8 times too high for five of nine films with much La or Zr, and only 0.4 to 0.6 of the four highest measured constants, those of Nb₂O₅, SrTa₂O₆, LaLuO₃ and a bismuth borate.", "electronic_dielectric_constant": 4.52, "static_dielectric_constant": 18.9, "mean_born_charges_e": {"Ga": 3.28, "O": -2.3, "Ti": 4.77}}, "run_times": ["r²SCAN+rVV10 relaxation, perturbation theory with a field and Allen–Feldman sums in our DFT code, 6 runs (97 to 102 atoms): 547 to 603 s each on 16 vCPUs (AMD EPYC)."]}